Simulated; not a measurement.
{"formula": "CrF4", "space_group": "C2/c", "property": "effective masses", "method": {"name": "r²SCAN+U+rVV10 without spin–orbit coupling or phonons, as the bare bands' conductivity masses, averaged over each edge's carriers at 300 K", "program": "The DFT code and BoltzTraP2 26.3.1"}, "notes": ["A carrier's mass is the harmonic mean over directions.", "The distance to the next band is the least at one k-point, among the states within 0.1 eV of the edge.", "The moments are held in their order, which a real crystal may have lost at 300 K. Another order, even of nearly the same energy, can halve or double a heavy mass.", "Values are capped at 50 mₑ. A heavier mass is only rough, and the interpolation's noise can make it far too light.", "These masses can depend strongly on the U, and with the same U two codes differed by a quarter in one of our tests. Real carriers in such a crystal may hop as small polarons, which are left out.", "Coordinates of k are in the reciprocal axes of the conventional cell.", "The remaining notes are on the crystal's structure and ground state.", "In our tests on five chlorides and bromides, the gap in r²SCAN with a U was up to 1.5 eV too narrow. We have tested no fluoride, whose gap may be several eV too narrow.", "r²SCAN+U+rVV10 can choose the wrong magnetic order, or give one to a crystal that really has none."], "caution": "Some of these results are doubtful; see the notes after them.", "structure": {"cell": {"a": 14.182, "b": 9.485, "c": 7.118, "beta": 102.51}, "sites": [["Cr", "8f", 0.0028, 0.2398, 0.4971], ["Cr", "8f", 0.1913, 0.4978, 0.6156], ["F", "4e", 0, 0.3174, 0.25], ["F", "4e", 0, 0.8222, 0.25], ["F", "8f", 0.0664, 0.1008, 0.103], ["F", "8f", 0.0669, 0.4106, 0.6058], ["F", "8f", 0.109, 0.3503, -0.0011], ["F", "8f", 0.1143, 0.1683, 0.5101], ["F", "8f", 0.1855, 0.4298, 0.3617], ["F", "8f", 0.2098, 0.0976, 0.8906], ["F", "8f", 0.2443, 0.346, 0.7133]], "relaxed_in": "r²SCAN+U+rVV10 (U = 1 eV on Cr)", "starting_structure": "a measured one from the Crystallography Open Database"}, "values": {"electron_mass_mₑ": 40, "electron_masses_by_direction_mₑ": {"along b": 25, "along a": 29, "normal to the ab plane": "over 50"}, "electron_density_of_states_mass_mₑ": 19, "effective_density_of_conduction_states_at_300_K_per_cm3": 2.1e+21, "conduction_bottom_at": "zone-boundary point k = (0.5, 0.5, −0.5)", "distance_to_the_next_conduction_band_of_its_spin_eV": 0.02, "hole_mass_mₑ": 38, "hole_masses_by_direction_mₑ": {"along a": 22, "along b": 36, "normal to the ab plane": "over 50"}, "hole_density_of_states_mass_mₑ": 24, "effective_density_of_valence_states_at_300_K_per_cm3": 2.9e+21, "valence_top_at": "Γ", "distance_to_the_next_valence_band_of_its_spin_eV": 0.0}, "ground_state": {"method": "r²SCAN+U+rVV10", "program": "dft", "energy_above_hull_meV_per_atom": 0, "magnetic_order": "antiferromagnetic"}, "notes_on_the_results": {"notes": ["The conduction band comes within 0.02 eV of its bottom at the zone-boundary point k = (0.5, 0.5, −0.5) too.", "Electrons, whose edge lies at the zone-boundary point k = (0.5, 0.5, −0.5): 24.8 mₑ along b, 29.4 along a and 9300 normal to the ab plane, with a harmonic mean of 40.3. Their band comes within 0.02 eV of that edge at the zone-boundary point k = (0.5, 0.5, −0.5), where the gap counts as direct. Their density-of-states mass, with all bands and valleys, is 19.0 mₑ. At the edge's own wavevector, the next band of its spin lies 0.07 eV higher. Among the states within 0.1 eV of the edge, that vertical distance falls to about 0.02 eV.", "The valence band comes within 0.02 eV of its top at the zone-boundary point k = (0.5, 0.5, −0.5) too.", "Holes, whose edge lies at Γ: 21.9 mₑ along a, 36.3 along b and 170 normal to the ab plane, with a harmonic mean of 37.9. Their band comes within 0.02 eV of that edge at the zone-boundary point k = (0.5, 0.5, −0.5), where the gap counts as direct. Their density-of-states mass, with all bands and valleys, is 23.9 mₑ. At the edge's own wavevector, the next band of its spin lies 0.02 eV lower. Among the states within 0.1 eV of the edge, that vertical distance falls to zero.", "The gap of these bands, 1.32 eV, is well under HSE06's, 3.29, but HSE06 can overstate the gaps of such compounds, so either may be the nearer.", "The remaining notes are on the crystal's structure and ground state.", "Its volume ends 6% smaller than in the measured structure from which it began. The calculation leaves out thermal and zero-point expansion."], "on_the_method": {"known_error": "We have no test on magnets or on bands as narrow as its electrons' and holes', whose masses depend strongly on the functional and the U, and whose real carriers often hop as small polarons."}}, "run_times": {"this_property": ["r²SCAN+U+rVV10 single point with band energies, 7 runs (40 atoms, 96 k-points, spin-polarised): from 57 s (bands at 1 k-point) to 2.4 min (bands at 189 k-points) on 16 vCPUs (AMD EPYC), summing to 13 min.", "BoltzTraP2, band interpolation and Boltzmann transport (40 atoms, 24 bands, 210 irreducible k-points): 5 s on 4 vCPUs (AMD EPYC).", "Together these used 3.4 vCPU-hours."]}}